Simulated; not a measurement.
{"formula": "HfNiRuZn", "space_group": "Pmmm", "property": "Mössbauer parameters", "of": {"nucleus": "99Ru"}, "method": {"name": "r²SCAN", "program": "dft", "known_error": "In our tests its isomer shifts missed 11 measured ones by 0.06 mm/s on average, of a range of 1.9."}, "notes": ["The parameters are for atoms at rest. Velocities are for the γ ray of 89.4 keV. The coupling is eQVzz, for the excited level's tabulated quadrupole moment Q of +231 mb (Stone, IAEA, INDC(NDS)-0833, 2021).", "The isomer shift is against Ru metal, from the density at the nucleus by a straight line that is fitted to the measured shifts of 11 sites. Four of those are complex ions, which we calculated in salts of our own choice. We haven't compared this nucleus's calculated couplings with measured ones.", "Spin–orbit coupling is left out, which can move the gradients at and beside Hf. In our tests it moved some heavy elements' by next to nothing, and Bi's in Bi₂Se₃ by over half."], "structure": {"cell": {"a": 3.372, "b": 4.081, "c": 4.148}, "sites": [["Hf", "1a", 0, 0, 0], ["Ni", "1d", 0.5, 0, 0.5], ["Ru", "1f", 0.5, 0.5, 0], ["Zn", "1g", 0, 0.5, 0.5]], "relaxed_in": "r²SCAN", "starting_structure": "a calculated one from the Alexandria database"}, "values": {"sites": {"Ru": {"isomer_shift_mm_per_s": -0.27, "quadrupole_coupling_mm_per_s": -0.73, "Vzz_1e21_V_per_m2": -9.47, "asymmetry": 0.4, "Vzz_axis": "along c"}}}, "ground_state": {"method": "r²SCAN", "program": "dft", "energy_above_hull_meV_per_atom": 94, "magnetic_order": "none"}, "notes_on_the_results": {"notes": ["By Löwdin's projections, Ru's d orbitals hold 7.69 electrons, and dxy + dx²−y² − (dxz + dyz)/2 − dz² is −0.08, with z along the axis of Vzz. These counts move charge from anions to cations, so they compare only between sites with like neighbours, and to about 0.03 electron. A positive imbalance makes Vzz more positive, but uneven p orbitals, which aren't counted, often outweigh it."]}, "run_times": {"this_property": ["r²SCAN single point with electric field gradients, 2 runs (4 atoms): 23 s (6,664 k-points) and 71 s (17,328 k-points) on 16 vCPUs (Intel Xeon).", "r²SCAN single point (4 atoms, 3,696 k-points): 75 s on 4 vCPUs (Intel Xeon).", "Together these used 30 vCPU-minutes."]}}